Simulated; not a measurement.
{"formula": "CaLa6Sc", "space_group": "P4/mmm", "property": "Bader charges", "method": {"name": "r²SCAN, with Bader's analysis of the density", "program": "our DFT code", "known_error": "In our tests on over 100 crystals, our DFT code's and VASP's mean charges of an element differed by 0.01 e in the median, and by about 0.3 e at most, in perchlorates, where our DFT code's match a calculation with all the electrons."}, "notes": ["Sites are numbered by element in the order of the structure's list, and are given only where an element's atoms differ by 0.05 e or more.", "A Bader charge is not an oxidation state: in a salt it's usually smaller, and in an alloy it also counts how the atoms share the space.", "Our own script averages the atoms' charges, and gives any maximum of the density on a bond between two like atoms of a non-metal or metalloid to those atoms.", "The remaining notes are on the crystal's structure and ground state.", "r²SCAN can give a metal moments that are too large, or that the real one lacks, and can choose the wrong order."], "caution": "Some of these results are doubtful; see the notes after them.", "structure": {"cell": {"a": 5.273, "c": 10.773}, "sites": [["Ca", "1a", 0, 0, 0], ["La", "1c", 0.5, 0.5, 0], ["La", "1d", 0.5, 0.5, 0.5], ["La", "4i", 0, 0.5, 0.2641], ["Sc", "1b", 0, 0, 0.5]], "relaxed_in": "r²SCAN", "starting_structure": "a calculated one from the Alexandria database"}, "values": {"mean_charges_e": null}, "ground_state": {"method": "r²SCAN", "program": "our DFT code", "energy_above_hull_meV_per_atom": 35, "magnetic_order": "antiferromagnetic"}, "notes_on_the_results": {"notes": ["A run for this analysis departs from the ground state's: the energy differs by over 25 meV per atom and a moment differs by 0.71 μB. So one of the two isn't converged, or they are in different states. For that reason its figures, which follow, don't count as the crystal's values.", "Bader charges, in e, as each element's mean: Ca +1.00, La −0.16 and Sc −0.05.", "Where an element's atoms differ, their charges by site are: La1 −0.30, La2 −0.01 and La3 −0.16.", "The atoms' regions have mean volumes, in Å³, of: Ca 20.0, La 41.5 and Sc 30.7."]}, "run_times": {"this_property": ["Our DFT code, r²SCAN single point with Bader charges, 2 runs (16 atoms, 147 k-points, spin-polarised): 49 to 54 s each on 16 vCPUs (Intel Xeon)."]}}